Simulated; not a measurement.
{"formula": "Ti4SnC2Bi", "space_group": "P-6m2", "property": "Bader charges", "method": {"name": "r²SCAN, with Bader's analysis of the density", "program": "our DFT code", "known_error": "In our tests on over 100 crystals, our DFT code's and VASP's mean charges of an element differed by 0.01 e in the median, and by about 0.3 e at most, in perchlorates, where our DFT code's match a calculation with all the electrons."}, "notes": ["A Bader charge is not an oxidation state: in a salt it's usually smaller, and in an alloy it also counts how the atoms share the space.", "Our own script averages the atoms' charges, and gives any maximum of the density on a bond between two like atoms of a non-metal or metalloid to those atoms.", "Electrons between the atoms, as in an electride, count as an atom's unless the density has a maximum there.", "The values leave out spin–orbit coupling."], "structure": {"cell": {"a": 3.225, "c": 13.702}, "sites": [["Ti", "2g", 0, 0, 0.3258], ["Ti", "2h", "1/3", "2/3", 0.1689], ["Sn", "1a", 0, 0, 0], ["C", "2i", "2/3", "1/3", 0.2487], ["Bi", "1d", "1/3", "2/3", 0.5]], "relaxed_in": "r²SCAN", "starting_structure": "a calculated one from the Open Quantum Materials Database"}, "values": {"mean_charges_e": {"Ti": 1.49, "Sn": -0.88, "C": -2.14, "Bi": -0.78}, "mean_basin_volumes_Å3": {"Ti": 10.1, "Sn": 26.8, "C": 14.4, "Bi": 27.7}}, "ground_state": {"method": "r²SCAN", "program": "our DFT code", "energy_above_hull_meV_per_atom": 45, "magnetic_order": "none"}, "repeats": [{"of": "Bader's analysis", "report": ["The program critic2 divided VASP's r²SCAN density of our DFT code's structure among the atoms by Bader's method.", "Bader charges, in e, as each element's mean: Ti +1.46, Sn −0.86, C −2.11 and Bi −0.77."]}], "run_times": {"this_property": ["Our DFT code, r²SCAN single point with Bader charges (8 atoms, 900 k-points): 27 s on 4 vCPUs (AMD EPYC)."]}}